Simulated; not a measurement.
{"formula": "Mg5Au6Ge", "space_group": "Cmmm", "property": "plasma frequency and Fermi velocity", "method": {"name": "r²SCAN", "program": "The DFT code and BoltzTraP2 26.3.1", "known_error": "In our tests on 28 metals, its plasma frequencies missed the measured ones by 13% in the median and were mostly too high, most of all in the magnets Fe and FeSn, at 1.7 and 2.6 times the measured."}, "notes": ["BoltzTraP2 interpolated the bands from 8961 irreducible k-points. The sums over the Fermi surface are at 300 K, without spin–orbit coupling. The plasma frequency is Drude's, unscreened. All electrons are taken to have one mean free path λ, which isn't calculated. Correlations that make electrons heavier are left out."], "values": {"plasma_frequency_eV": 6.17, "rms_fermi_velocity_1e5_m_per_s": 9.54, "resistivity_times_mean_free_path_1e-16_ohm_m2": 13.1, "lowest_plasma_frequency_eV": 5.8, "highest_plasma_frequency_eV": 6.61, "resistivity_times_mean_free_path_along_best_axis_1e-16_ohm_m2": 11.3, "resistivity_times_mean_free_path_along_worst_axis_1e-16_ohm_m2": 14.9}, "structure": {"cell": {"a": 4.592, "b": 13.802, "c": 6.647}, "sites": [["Mg", "2a", 0, 0, 0], ["Mg", "4i", 0, 0.3317, 0], ["Mg", "4j", 0, 0.3352, 0.5], ["Au", "4l", 0, 0.5, 0.2427], ["Au", "8n", 0, 0.169, 0.2508], ["Ge", "2d", 0, 0, 0.5]], "relaxed_in": "r²SCAN", "starting_structure": "a calculated one from the Alexandria database"}, "ground_state": {"method": "r²SCAN", "program": "dft", "energy_above_hull_meV_per_atom": 58, "magnetic_order": "none"}, "notes_on_the_results": {"notes": ["The plasma frequency is 6.61 eV along a, 6.07 along c and 5.80 along b, with a root mean square of 6.17. On their own k-mesh, these sums have 0.28 states per eV and atom at the Fermi level.", "The resistivity times λ is 11.3 × 10⁻¹⁶ Ω m² along a, 13.7 along c and 14.9 along b, with a harmonic mean of 13.1."]}, "run_times": {"this_property": ["r²SCAN single point with band energies, 23 runs (12 atoms, 192 k-points): from 6 s (bands at 171 k-points) to 50 s (bands at 803 k-points) on 16 vCPUs, summing to 11 min.", "BoltzTraP2, band interpolation and Boltzmann transport, 4 runs (12 atoms, 6 bands): from 9 s (72 irreducible k-points) to 16 s (1,134 irreducible k-points) on 4 vCPUs (AMD EPYC), summing to 49 s.", "BoltzTraP2, band interpolation and Boltzmann transport, 2 runs (12 atoms, 6 bands): 37 s (3,210 irreducible k-points) and 3.9 min (8,961 irreducible k-points) on 32 vCPUs.", "Together these used 5.3 vCPU-hours."]}}